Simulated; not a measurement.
{"formula": "Hf2Si", "space_group": "I4/mcm", "property": "surface energy and work function", "of": {"face": "(1 0 1)", "termination": "Hf, with Si at 0.38 Å beneath it as cut"}, "method": {"name": "r²SCAN on a slab", "program": "dft", "known_error": "In our r²SCAN tests, work functions were 0.2 eV too low on average and up to 0.7 (37 faces of 16 crystals), and five elements' mean surface energies within 21% of measurement; compounds' are untested."}, "notes": ["The surface stress is rough: in our test on one face of a metal, it went from 0.8 to 1.9 N/m with the mesh and the thickness.", "The cut breaks 32.9 Hf–Hf (2.91 to 3.50 Å), 14.6 Hf–Si (2.79 Å) and 3.7 Si–Si (2.59 Å) bonds per nm², for the two new faces together.", "The slab is bare and stoichiometric. A learned potential (PET-OMat) chose its cut and starting positions, from which r²SCAN relaxed it. A reconstruction may have been missed, and no other thickness was tried.", "The values leave out spin–orbit coupling."], "structure": {"cell": {"a": 6.556, "c": 5.171}, "sites": [["Hf", "8h", 0.1568, 0.6568, 0], ["Si", "4a", 0, 0, 0.25]], "relaxed_in": "r²SCAN", "starting_structure": "a calculated one from the Materials Project", "slab": {"atoms": 24, "thickness_A": 16.2, "surface_cell": {"a": 5.31, "b": 5.31, "gamma": 76.3}}}, "values": {"surface_energy_J_per_m2": 2.32, "work_function_eV": 3.4, "tensile_surface_stress_averaged_over_directions_N_per_m": 2.2, "outer_atoms_move_out_from_slab_middle_A": {"Hf": -0.14}}, "ground_state": {"method": "r²SCAN", "program": "dft", "energy_above_hull_meV_per_atom": 0, "magnetic_order": "none"}, "run_times": {"this_property": ["The learned potential PET-OMat, first guess at the structure, which DFT may not use (6 atoms): 7 s on 4 vCPUs (Intel Xeon).", "The learned potential PET-OMat, screening and relaxations of candidate slabs, 4 runs (at most 112 atoms): from 22 s (1 face) to 67 s (13 faces) on 16 vCPUs, summing to 2.6 min.", "r²SCAN relaxation in a fixed cell, 3 runs (cell with vacuum): from 80 s (18 atoms, 49 k-points, 4 steps) to 7.4 min (24 atoms, 49 k-points, 5 steps) on 16 vCPUs, summing to 11 min.", "r²SCAN single point, 3 runs (cell with vacuum): from 65 s (18 atoms, 121 k-points) to 90 s (24 atoms, 121 k-points) on 16 vCPUs (AMD EPYC), summing to 3.7 min.", "r²SCAN single point, 3 runs (6 atoms): from 61 s (1,694 k-points) to 2.3 min (1,980 k-points) on 4 vCPUs (AMD EPYC), summing to 4.3 min.", "Together these used 4.9 vCPU-hours.", "These runs were for 3 cuts of its faces together."]}}